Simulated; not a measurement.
{"formula": "Ca6CuN", "space_group": "C2/m", "property": "relaxed structure and formation energy", "method": {"name": "r²SCAN+rVV10", "program": "dft", "known_error": "On layered crystals in our tests, it missed measured formation enthalpies by 0.08 eV per atom and volumes by 1.9% on average. Its competing phases and elements may have used any of our builds. Put on one zero, their energies agreed within 0.13 meV per atom in nine of ten, but about one magnetic run in fifty ended in another state."}, "notes": ["A learned potential took the relaxation's first steps, and DFT finished it. No distortion of lower symmetry was looked for, except any that an order of spins or orbitals brings, so the crystal may be unstable against one.", "The hull is built from a list of measured and predicted phases of these elements, in the same method. Most of those were relaxed by a learned potential and then loosely by DFT, which in a few left the potential's cell as it was.", "In our tests the cohesive energies of 22 transition metals missed by 0.4 eV per atom on average, and a compound carries its elements' errors in proportion.", "The states at the Fermi level are averaged over about 0.1 eV.", "A label such as Ca1 counts that element's sites, in the structure's order.", "The formation energy is relative to fcc Ca, fcc Cu and N₂ molecules.", "Our list of phases has no other structure of this formula, so none was compared."], "caution": "Some of these results are doubtful; see the notes after them.", "values": {"formation_energy_eV_per_atom": -0.29, "energy_above_hull_meV_per_atom": 81, "cohesive_energy_eV_per_atom": 3.07, "band_gap_eV": 0.0, "states_at_fermi_level_per_eV_per_atom": 0.64, "unenhanced_sommerfeld_coefficient_mJ_per_K2_per_mol_of_atoms": 1.52, "density_g_per_cm3": 2.17, "volume_Å3_per_atom": 30.45, "magnetic_order": "none", "dimensions_of_bonding": 2, "is_polar": false, "nearest_neighbours_Å": {"Ca–N": 2.42, "Ca–Cu": 2.86}, "neighbours": {"Ca1": "1 N at 2.42 Å and 1 Cu at 2.93 Å (N–Ca–Cu 172°)", "Ca2": "1 N at 2.46 Å and 1 Cu at 2.86 Å (N–Ca–Cu 97°)", "Cu": "6 Ca (4 at 2.86 and 2 at 2.93 Å) [octahedron, angles 74 to 106°]", "N": "6 Ca (2 at 2.42 and 4 at 2.46 Å) [NCa₆ octahedron]"}, "shortest_distances_of_other_pairs_Å": {"Ca–Ca": 3.44}, "lowest_mixture_of_other_formulas": [{"formula": "Ca2N", "space_group": "R-3m", "share_of_atoms": 0.375, "formation_energy_eV_per_atom": -0.931, "structure_is_from": "the Materials Project"}, {"formula": "Ca3Cu2", "space_group": "Cmc2_1", "share_of_atoms": 0.312, "formation_energy_eV_per_atom": -0.071, "structure_is_by_analogy": true}, {"formula": "Ca", "share_of_atoms": 0.312}], "energy_above_that_mixture_meV_per_atom": 81}, "structure": {"cell": {"a": 6.802, "b": 11.387, "c": 6.552, "beta": 106.24}, "sites": [["Ca", "4i", 0.2518, 0, 0.7031], ["Ca", "8j", 0.1973, 0.3481, 0.7391], ["Cu", "2a", 0, 0, 0], ["N", "2d", 0, 0.5, 0.5]], "relaxed_in": "r²SCAN+rVV10", "before_relaxation": {"source": "a calculated one from the Alexandria database", "space_group": "C2/m", "cell": {"a": 6.834, "b": 11.435, "c": 6.587, "beta": 106.22}, "sites": [["Ca", "4i", 0.2528, 0, 0.7047], ["Ca", "8j", 0.1976, 0.347, 0.7381], ["Cu", "2a", 0, 0, 0], ["N", "2d", 0, 0.5, 0.5]]}}, "notes_on_the_results": {"notes": ["The strongest bonds, judged by their lengths, form layers, and the shortest contact between those is Ca–Ca at 3.98 Å.", "No moments survive from a start with parallel spins.", "The Ca–Ca contact of 3.98 Å isn't counted as a bond, but is at most 5% longer than the bonds in Ca metal, so the crystal's bonding may well be three-dimensional after all."]}, "run_times": {"relaxation_and_ground_state": ["The learned potential PET-MAD, first guess at the structure, which DFT may not use (8 atoms): 11 s on 4 vCPUs (AMD EPYC).", "r²SCAN+rVV10 single point, 2 runs (8 atoms): 7 s (135 k-points, light settings) and 20 s (36 k-points, spin-polarised) on 4 vCPUs (AMD EPYC).", "r²SCAN+rVV10 single point (8 atoms, 135 k-points, spin-polarised, light settings): 11 s on 16 vCPUs (AMD EPYC).", "r²SCAN+rVV10 relaxation, 2 runs (8 atoms): 16 s (180 k-points, 6 steps) and 20 s (378 k-points, 5 steps) on 16 vCPUs.", "r²SCAN+rVV10 single point with band energies (8 atoms, 192 k-points, bands at 282 k-points): 11 s on 16 vCPUs (AMD EPYC).", "Together these used 18 vCPU-minutes."]}}